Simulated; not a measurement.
{"formula": "Sc2Co3Si5", "space_group": "C2/c", "property": "relaxed structure and formation energy", "method": {"name": "r²SCAN", "program": "dft", "known_error": "On magnetic metals in our tests, it missed measured formation enthalpies by 0.08 eV per atom and volumes by 2% on average. Its competing phases and elements may have used one too. Put on one zero, their energies agreed within 0.13 meV per atom in nine of ten, but about one magnetic run in fifty ended in another state."}, "notes": ["A learned potential took the relaxation's first steps, and DFT finished it. No distortion of lower symmetry was looked for, except any that an order of spins or orbitals brings, so the crystal may be unstable against one.", "The hull is built from a list of measured and predicted phases of these elements, in the same method. Most of those were relaxed by a learned potential and then loosely by DFT, which in a few left the potential's cell as it was.", "In our tests the cohesive energies of 22 transition metals missed by 0.4 eV per atom on average, and a compound carries its elements' errors in proportion.", "The states at the Fermi level are averaged over about 0.1 eV.", "A label such as Co1 counts that element's sites, in the structure's order.", "The formation energy is relative to hcp Sc (ferromagnetic in r²SCAN, unlike the real metal; the moments lower it by about 40 meV per atom), ferromagnetic fcc Co (lower in r²SCAN than its usual form) and diamond Si.", "r²SCAN puts the magnetic metals Cr, Fe and Co too low in energy beside many of their compounds, so one that has been made can seem unstable, most of all where that element is among its competing phases. In our tests, the formation energies of CoSb, Co₂P, Zr₂Co, HfCo₂, FeGe, FeSi and Cr₃Si lay about 0.1 to 0.2 eV per atom above measured ones, but those of Pt's alloys with Cr or Fe (CrPt₃, FePt, FePt₃ and Fe₃Pt) lay about as far below.", "r²SCAN can give a metal moments that are too large, or that the real one lacks, and can choose the wrong order."], "caution": "Some of these results are doubtful; see the notes after them.", "structure": {"cell": {"a": 10.364, "b": 11.142, "c": 5.316, "beta": 118}, "sites": [["Sc", "8f", 0.2314, 0.1402, 0.2346], ["Co", "4e", 0, 0.5025, 0.25], ["Co", "8f", 0.0962, 0.1401, 0.6285], ["Si", "4e", 0, 0.0146, 0.25], ["Si", "4e", 0, 0.2728, 0.25], ["Si", "4e", 0, 0.7094, 0.25], ["Si", "8f", 0.1696, 0.4042, 0.1698]], "relaxed_in": "r²SCAN", "before_relaxation": {"source": "a calculated one from the Materials Project", "space_group": "C2/c", "cell": {"a": 10.474, "b": 11.221, "c": 5.347, "beta": 118.03}, "sites": [["Sc", "8f", 0.2325, 0.1387, 0.2352], ["Co", "4e", 0, 0.5029, 0.25], ["Co", "8f", 0.0974, 0.1399, 0.6266], ["Si", "4e", 0, 0.0133, 0.25], ["Si", "4e", 0, 0.2728, 0.25], ["Si", "4e", 0, 0.7106, 0.25], ["Si", "8f", 0.1689, 0.4034, 0.1699]]}}, "values": {"formation_energy_eV_per_atom": -0.679, "energy_above_hull_meV_per_atom": 0, "cohesive_energy_eV_per_atom": 5.24, "band_gap_eV": 0.0, "states_at_fermi_level_per_eV_per_atom": 0.28, "unenhanced_sommerfeld_coefficient_mJ_per_K2_per_mol_of_atoms": 0.67, "density_g_per_cm3": 4.99, "volume_Å3_per_atom": 13.55, "magnetic_order": "antiferromagnetic", "kind_of_order_is_decided_in_this_method": false, "net_moment_μB_per_formula_unit": 0.0, "dimensions_of_bonding": 3, "is_polar": false, "nearest_neighbours_Å": {"Co–Si": 2.2, "Sc–Si": 2.78}, "neighbours": {"Sc": "10 Si at 2.78 to 3.09 Å, 7 Co at 2.85 to 3.36 Å and 2 Sc at 3.62 and 3.64 Å", "Co1": "6 Si at 2.27 to 2.56 Å, 2 Co at 2.66 Å and 4 Sc (2 at 3.15 and 2 at 3.26 Å)", "Co2": "5 Si at 2.20 to 2.31 Å, 1 Co at 2.84 Å and 4 Sc (1 at 2.85, 1 at 2.91 and 2 at 3.02 Å)", "Si1": "4 Co (2 at 2.23 and 2 at 2.26 Å), 3 Si (2 at 2.68 and 1 at 2.88 Å) and 4 Sc (2 at 2.81 and 2 at 3.09 Å)", "Si2": "3 Co (2 at 2.31 and 1 at 2.56 Å), 5 Si (2 at 2.47, 2 at 2.67 and 1 at 2.88 Å) and 4 Sc (2 at 2.85 and 2 at 3.01 Å)", "Si3": "3 Co (2 at 2.20 and 1 at 2.31 Å), 4 Si (2 at 2.45 and 2 at 2.67 Å) and 4 Sc (2 at 2.85 and 2 at 3.07 Å)", "Si4": "3 Co (1 at 2.20, 1 at 2.27 and 1 at 2.34 Å), 2 Si at 2.45 and 2.47 Å and 4 Sc at 2.78 to 3.00 Å"}, "lowest_mixture_of_other_formulas": [{"formula": "ScCoSi2", "space_group": "P6_3/mmc", "share_of_atoms": 0.8, "formation_energy_eV_per_atom": -0.726, "structure_is_from": "our own calculations"}, {"formula": "CoSi", "space_group": "P2_13", "share_of_atoms": 0.2, "formation_energy_eV_per_atom": -0.479, "structure_is_from": "the Materials Project"}], "energy_above_that_mixture_meV_per_atom": -3}, "notes_on_the_results": {"notes": ["Another structure of this formula, one from the Materials Project in space group Ibam, lies 14 meV per atom above the crystal.", "The relaxed crystal is itself among the listed phases, one from the Materials Project, and the Materials Project or the COD lists a sample in its space group.", "The magnetic order is undecided, since the lowest states are too close to rank with confidence.", "It has no gap, as the valence and conduction bands overlap, by at least 0.38 eV."]}, "run_times": {"relaxation_and_ground_state": ["r²SCAN single point (20 atoms, 45 k-points, spin-polarised): 20 s on 4 vCPUs (AMD EPYC).", "r²SCAN single point, 8 runs: from 10 s (20 atoms, 200 k-points, light settings) to 69 s (40 atoms, 96 k-points, spin-polarised, light settings) on 16 vCPUs (AMD EPYC), summing to 4.8 min.", "r²SCAN relaxation (20 atoms, 144 k-points, spin-polarised, 8 steps): 40 s on 16 vCPUs (AMD EPYC).", "r²SCAN single point, 6 runs (spin-polarised, light settings): from 92 s (40 atoms, 100 k-points) to 3.1 min (40 atoms, 96 k-points) on 16 vCPUs (AMD EPYC), summing to 14 min.", "r²SCAN single point with band energies, 3 runs (40 atoms, 180 k-points, spin-polarised): from 97 s (bands at 10 k-points) to 3.6 min (bands at 156 k-points) on 16 vCPUs (AMD EPYC), summing to 7.2 min.", "Together these used 7.2 vCPU-hours."]}}